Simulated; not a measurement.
{"formula": "CsAu(SeO4)2", "space_group": "C2/m", "property": "relaxed structure and formation energy", "method": {"name": "r²SCAN", "program": "dft", "known_error": "On oxides and halides in our tests, it missed measured formation enthalpies by 0.07 eV per atom and volumes by 1% on average. Its competing phases and elements may have used any of our builds. Put on one zero, their energies agreed within 0.13 meV per atom in nine of ten, but about one magnetic run in fifty ended in another state."}, "notes": ["The values with spin–orbit coupling rest on a further run, with no atom moved. All the others leave it out.", "The hull is built from a list of measured and predicted phases of these elements, in the same method. Most of those were relaxed by a learned potential and then loosely by DFT, which in a few left the potential's cell as it was.", "In our tests the cohesive energies of 22 transition metals missed by 0.4 eV per atom on average, and a compound carries its elements' errors in proportion.", "A label such as O1 counts that element's sites, in the structure's order.", "The formation energy is relative to bcc Cs, fcc Au, trigonal Se and O₂ molecules.", "Our list of phases has no other structure of this formula, so none was compared.", "In our tests on compounds of Rh, Ir, Pd, Pt or Au with oxygen or a halogen, the gap in r²SCAN was typically 30 to 50% narrower than HSE06's, which may itself be too wide."], "structure": {"cell": {"a": 10.831, "b": 5.298, "c": 7.909, "beta": 115.32}, "sites": [["Cs", "2a", 0, 0, 0], ["Au", "2d", 0, 0.5, 0.5], ["Se", "4i", 0.1949, 0, 0.6446], ["O", "4i", 0.1758, 0, 0.4314], ["O", "4i", 0.3467, 0, 0.8111], ["O", "8j", 0.1124, 0.2482, 0.6918]], "relaxed_in": "r²SCAN", "before_relaxation": {"source": "a calculated one, made by putting other elements into a structure from the Materials Project or the Crystallography Open Database and relaxing it with the learned potential PET-OMat", "space_group": "C2/m", "cell": {"a": 11.663, "b": 5.367, "c": 8.141, "beta": 117.72}, "sites": [["Cs", "2a", 0, 0, 0], ["Au", "2d", 0, 0.5, 0.5], ["Se", "4i", 0.1907, 0, 0.6454], ["O", "4i", 0.1683, 0, 0.4318], ["O", "4i", 0.3382, 0, 0.8171], ["O", "8j", 0.1135, 0.2504, 0.6921]]}}, "values": {"formation_energy_eV_per_atom": -0.797, "energy_above_hull_meV_per_atom": 0, "cohesive_energy_eV_per_atom": 3.45, "band_gap_eV": 1.89, "gap_is_direct": true, "least_direct_gap_eV": 1.89, "density_g_per_cm3": 4.98, "volume_Å3_per_atom": 17.09, "magnetic_order": "none", "formation_energy_with_spin_orbit_eV_per_atom": -0.804, "band_gap_with_spin_orbit_eV": 1.94, "least_direct_gap_with_spin_orbit_eV": 1.94, "dimensions_of_bonding": 3, "is_polar": false, "nearest_neighbours_Å": {"Se–O": 1.61, "Au–O": 2.0, "Cs–O": 3.12}, "neighbours": {"Cs": "10 O (2 at 3.12, 4 at 3.14 and 4 at 3.42 Å) [4 more O at 4.07 Å]", "Au": "4 O at 2.00 Å [AuO₄ square, angles 84 to 96°]", "Se": "4 O (2 at 1.61 and 2 at 1.72 Å) [SeO₄ tetrahedron, angles 100 to 119°]", "O1": "1 Se at 1.61 Å and 1 Cs at 3.12 Å", "O2": "1 Se at 1.61 Å and 2 Cs at 3.14 Å", "O3": "1 Se at 1.72 Å, 1 Au at 2.00 Å (Se–O–Au 123°) and 1 Cs at 3.42 Å"}, "lowest_mixture_of_other_formulas": [{"formula": "Cs2Se2O7", "space_group": "C2/c", "share_of_atoms": 0.458, "formation_energy_eV_per_atom": -1.216, "structure_is_by_analogy": true}, {"formula": "Au2(Se2O5)(SeO3)2", "space_group": "C2/c", "share_of_atoms": 0.354, "formation_energy_eV_per_atom": -0.575, "structure_is_from": "the Materials Project"}, {"formula": "Au2O3", "space_group": "Fdd2", "share_of_atoms": 0.104, "formation_energy_eV_per_atom": -0.144, "structure_is_from": "the Materials Project"}, {"formula": "O2", "space_group": "C2/m", "share_of_atoms": 0.083, "formation_energy_eV_per_atom": -0.028, "structure_is_from": "the Materials Project"}], "energy_above_that_mixture_meV_per_atom": -19}, "notes_on_the_results": {"notes": ["DFT reaches this structure both by itself and after a learned potential has taken the relaxation's first steps. No distortion of lower symmetry was looked for, except any that an order of spins or orbitals brings, so the crystal may be unstable against one.", "Through its 4 O, Au shares corners with 4 Se. Through its 4 O, Se shares corners with 2 Au. That count leaves out Cs.", "The relaxed crystal is itself among the listed phases, one from OQMD.", "No moments survive from a start with parallel spins.", "The band gap is direct, at a point near k = (0, 0.49, 0.5). The valence bands are as high at the zone-boundary point k = (0.5, 0.5, 0), to within 0.01 eV. Here k is in the reciprocal axes of the conventional cell."]}, "run_times": {"relaxation_and_ground_state": ["r²SCAN single point, 4 runs (12 atoms): from 7 s (30 k-points) to 18 s (192 k-points) on 4 vCPUs, summing to 49 s.", "r²SCAN relaxation (12 atoms, 60 k-points, 7 steps): 10 s on 16 vCPUs (AMD EPYC).", "r²SCAN relaxation, 2 runs (12 atoms, 30 k-points): 8 s (2 steps) and 21 s (9 steps) on 4 vCPUs.", "r²SCAN single point with band energies (12 atoms, 60 k-points, bands at 94 k-points): 13 s on 16 vCPUs (Intel Xeon).", "r²SCAN single point with band energies (12 atoms, 60 k-points, bands at 17 k-points): 11 s on 4 vCPUs (Intel Xeon).", "r²SCAN+SOC single point with band energies (12 atoms, 30 k-points, bands at 11 k-points): 7 s on 16 vCPUs (AMD EPYC).", "Together these used 14 vCPU-minutes."]}}